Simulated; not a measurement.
{"formula": "NaNH2", "space_group": "Fddd", "property": "lattice thermal conductivity", "of": {"temperature_K": 300}, "method": {"name": "the phonons' Boltzmann equation by relaxation times, with three-phonon and isotope scattering, and wave-like tunnelling between branches, on forces from r²SCAN", "program": "The DFT code and phono3py 4.13, with our own scripts for the force constants", "known_error": "In our tests near 300 K, some in PBEsol, crystals that were too anharmonic for this method or had imaginary modes came out at 0.3 to 4 times the measured value."}, "notes": ["Hydrogen's zero-point motion is large, and its effect on the force constants is left out.", "Wavevectors q are in the reciprocal axes of the conventional cell.", "The remaining notes are on the crystal's structure and ground state.", "The gap in r²SCAN is typically 20 to 30% too narrow, by our tests."], "caution": "Some of these results are doubtful; see the notes after them.", "structure": {"origin_choice": 2, "cell": {"a": 7.843, "b": 9.01, "c": 10.192}, "sites": [["Na", "16g", 0.125, 0.125, 0.272], ["N", "16e", 0.366, 0.125, 0.125], ["H", "32h", 0.051, 0.3399, 0.804]], "relaxed_in": "r²SCAN", "starting_structure": "a measured one, of the deuterated compound, from the Crystallography Open Database"}, "values": {"conductivity_W_per_m_K": null}, "ground_state": {"method": "r²SCAN", "program": "dft", "energy_above_hull_meV_per_atom": 0, "magnetic_order": "none"}, "notes_on_the_results": {"notes": ["The conductivity isn't settled, since the fitted force constants give imaginary phonons, among them a long sound wave of 3i cm⁻¹ at q = (0, 0, 1/6) (in the Brillouin zone of Fddd), moving the atoms mostly along a, with 58% of its kinetic energy on Na and 35% on N, which may be the fit's error or a real instability.", "With the imaginary modes simply left out, phono3py gives 1.1 W/(m K) at 300 K, as a mean over directions, with principal values from 0.88 to 1.3. That is by relaxation times and tunnelling, and without four-phonon scattering. It may be far off, and counts as no value. In our test in DFT, five real crystals with modes of up to 110i cm⁻¹ came out at 0.3 to 1.9 times their measured conductivities.", "Its harmonic spectrum, by frozen waves, leaves it unsettled whether any mode is imaginary. The lowest came out at 24i cm⁻¹ at q = (0, 0, 1/3)."]}, "run_times": {"this_property": ["Drawing of randomly displaced supercells: 2 s on 4 vCPUs (Intel Xeon).", "r²SCAN single point, 64 runs: from 5 s (80 atoms, 4 k-points) to 11 s (80 atoms, 9 k-points) on 16 vCPUs (AMD EPYC), summing to 7.2 min.", "r²SCAN single point, 26 runs: from 6 s (48 atoms, 4 k-points) to 12 s (64 atoms, 4 k-points) on 4 vCPUs (AMD EPYC), summing to 4.1 min.", "r²SCAN DFPT permittivity and Born charges with their ground state (16 atoms, 105 k-points, further k-points of its own for the field's response): 12 s on 16 vCPUs (AMD EPYC).", "phono3py, harmonic phonons, after a fit of force constants to given forces (16 atoms, 500 q-points): 73 s on 16 vCPUs (AMD EPYC).", "phono3py, phonon Boltzmann transport by relaxation times with three-phonon scattering, after a fit of force constants to given forces (16 atoms, 500 q-points): 3.3 min on 16 vCPUs (AMD EPYC).", "Together these used 3.4 vCPU-hours."]}}